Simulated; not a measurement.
{"formula": "Mg14MnSb", "space_group": "P-6m2", "property": "Mössbauer parameters", "of": {"nucleus": "121Sb"}, "method": {"name": "r²SCAN", "program": "dft", "known_error": "In our tests its isomer shifts missed 16 measured ones by 0.5 mm/s on average, and its quadrupole couplings missed 83 measured ones of various elements, three of them Sb's, by 10% in the median."}, "notes": ["The parameters are for atoms at rest. Velocities are for the γ ray of 37.13 keV.", "The hyperfine field rests on the calculated magnetic order, leaves out its orbital and dipolar parts, and isn't given as a value. At Sb in Pd₂MnSb it was 15% too large (Phys. Rev. C 13, OSTI 7362589).", "The isomer shift is against InSb, from the density at the nucleus by a straight line that is fitted to the measured shifts of 16 sites. In our tests that line put InSb itself at +0.47 mm/s, and not at zero. How well it ranks similar crystals hasn't been tested.", "Spin–orbit coupling is left out, which can move the gradients at and beside Sb. In our tests it moved some heavy elements' by next to nothing, and Bi's in Bi₂Se₃ by over half.", "The remaining notes are on the crystal's structure and ground state.", "r²SCAN can give a metal moments that are too large, or that the real one lacks, and can choose the wrong order."], "caution": "Some of these results are doubtful; see the notes after them.", "values": {"sites": {"Sb": {"isomer_shift_mm_per_s": -0.94, "quadrupole_coupling_mm_per_s": null, "contact_hyperfine_field_T": null}}}, "structure": {"cell": {"a": 6.311, "c": 10.209}, "sites": [["Mg", "2g", 0, 0, 0.2489], ["Mg", "3j", 0.8329, 0.1671, 0], ["Mg", "3k", 0.8338, 0.1662, 0.5], ["Mg", "6n", 0.4986, 0.5014, 0.2439], ["Mn", "1c", "1/3", "2/3", 0], ["Sb", "1d", "1/3", "2/3", 0.5]], "relaxed_in": "r²SCAN", "starting_structure": "a calculated one from the Alexandria database"}, "ground_state": {"method": "r²SCAN", "program": "dft", "energy_above_hull_meV_per_atom": 69, "magnetic_order": "antiferromagnetic"}, "notes_on_the_results": {"notes": ["At Sb the quadrupole coupling comes out as 1.51 mm/s in size. That isn't given as a value, since a coarser mesh of k-points changes it by 0.60 mm/s.", "At Sb the calculation gives a contact hyperfine field of zero."]}, "run_times": {"this_property": ["r²SCAN single point with electric field gradients, 2 runs (32 atoms, spin-polarised): 29 s (98 k-points) and 37 s (192 k-points) on 16 vCPUs (AMD EPYC)."]}}